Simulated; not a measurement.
{"formula": "Na2InCl5", "space_group": "Cmcm", "property": "refractive index and optical absorption", "method": {"name": "r²SCAN+rVV10 by independent particles, moved to HSE06's gap, without excitons, local fields, phonons or spin–orbit coupling", "program": "dft", "known_error": "In our tests on 54 crystals with direct gaps over 1.2 eV, it missed the refractive index measured below the gap by 3% on average, while Abbe numbers were about a quarter too high, and absorption near the edge was often only half the measured."}, "notes": ["The onsets rest on HSE06's gap, which is too narrow in such halides, and leave out excitons, which lower a real edge and so take back part of that error. In our tests on five, that gap lay from 1.5 eV under the measured edge of absorption to 0.3 above it.", "The remaining notes are on the crystal's structure and ground state.", "The gap of a halide in r²SCAN+rVV10 is typically 25 to 35% too narrow, by our tests."], "values": {"refractive_index_at_long_wavelengths": 1.66, "electronic_permittivity": 2.74, "refractive_index_at_589_nm": 1.69, "refractive_index_at_589_nm_by_polarisation": {"along a": 1.67, "along b": 1.68, "along c": 1.71}, "birefringence_at_long_wavelengths": 0.038, "birefringence_at_589_nm": 0.043, "abbe_number": 32, "onset_of_direct_absorption_at_1_per_μm_eV": 4.38, "onset_above_band_gap_eV": 0.15, "onset_of_direct_absorption_at_10_per_μm_eV": 5.04, "direct_absorption_at_589_nm_per_μm": 0, "efficiency_of_an_ideal_solar_cell_0.5_μm_thick_by_direct_absorption_percent": 0.0}, "structure": {"cell": {"a": 5.311, "b": 13.129, "c": 12.726}, "sites": [["Na", "8f", 0, 0.1533, 0.0711], ["In", "4c", 0, 0.8142, 0.25], ["Cl", "4c", 0, 0.2867, 0.25], ["Cl", "8f", 0, 0.0535, 0.6155], ["Cl", "8f", 0, 0.3149, 0.6037]], "relaxed_in": "r²SCAN+rVV10", "starting_structure": "a calculated one from the Alexandria database"}, "ground_state": {"method": "r²SCAN+rVV10", "program": "dft", "energy_above_hull_meV_per_atom": 55, "magnetic_order": "none"}, "notes_on_the_results": {"notes": ["Every transition is moved up by 0.73 eV, which makes the least direct gap 4.35 eV, as in HSE06. The band gap in HSE06 is 4.24 eV, and without phonons nothing is absorbed between the two.", "The transition across r²SCAN+rVV10's least direct gap, at Γ, is allowed: its Kane energy 2|p|²/m is 1.03 eV, as a mean over polarisations (0.00 along a, 0.00 along b and 3.1 along c).", "Some polarisation reaches 1 per μm at 4.35 eV, and at 4.79 eV all of them do, a spread of 0.44 eV. By axis, it is first reached at 4.79 eV along a, 4.77 eV along b and 4.35 eV along c.", "Up to 11 eV, the mean ε₂, smoothed by 0.1 eV, has a peak of 1.3 at 5.7 eV."]}, "run_times": {"this_property": ["HSE06 single point with band energies (16 atoms, 12 k-points, bands at 3 k-points): 19 s on 16 vCPUs (Intel Xeon).", "r²SCAN+rVV10 single point with independent-particle optics (16 atoms, 48 k-points, 24-point k-mesh for the optics, 145 bands, k·p interpolation between the k-points): 2.3 min on 4 vCPUs (Intel Xeon).", "r²SCAN+rVV10 single point with independent-particle optics (16 atoms, 48 k-points, 1 k-point for the optics, 39 empty bands): 60 s on 4 vCPUs (Intel Xeon).", "Together these used 18 vCPU-minutes."]}}